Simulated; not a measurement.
{"formula": "ZnSe", "space_group": "F-43m", "property": "Seebeck coefficient against doping and temperature", "of": {"carriers": "holes"}, "method": {"name": "Boltzmann equation at a constant relaxation time, on r²SCAN's bands with spin–orbit coupling", "program": "The DFT code and BoltzTraP2 26.3.1", "known_error": "In our only tests with gaps over 1 eV in r²SCAN, on three oxides and TiCoSb, whose gaps reach 2.2 eV, it fell short of all 14 measured coefficients, typically by a third."}, "notes": ["BoltzTraP2 interpolated the bands from 92 k-points that symmetry leaves distinct, and misses further points near the edges by about 1 meV.", "Each mass is that of one parabolic band with as many holes and the same conductivity or Seebeck coefficient.", "While one sign of carrier conducts, the coefficient depends on how the relaxation time changes with energy, and not on its length. The second set of values has scattering in proportion to the density of states, which in doped crystals missed measurements by more, nearly always falling short, and sometimes had the wrong sign.", "Doping only moves the Fermi level in the static crystal's bands, which is crude at 10²¹ per cm³. Phonon drag and polarons are left out, and whether the crystal can be so doped or so heated isn't calculated.", "The remaining notes are on the crystal's structure and ground state.", "The gap in r²SCAN is typically 20 to 30% too narrow, by our tests."], "caution": "Some of these results are doubtful; see the notes after them.", "values": {"net_doping_per_cm3": [1e+18, 1e+19, 1e+20, 1e+21], "seebeck_coefficient_microvolt_per_K": {"300 K": [499, 304, 132, 46], "600 K": [603, 406, 220, 92], "900 K": [673, 475, 284, 133]}, "seebeck_coefficient_with_scattering_by_density_of_states_microvolt_per_K": {"300 K": [439, 246, 85, 19], "600 K": [535, 338, 154, 42], "900 K": [594, 397, 207, 69]}, "conductivity_over_relaxation_time_1e18_per_ohm_m_s": {"300 K": [0.041, 0.41, 3.9, 32], "600 K": [0.038, 0.38, 3.6, 32], "900 K": [0.035, 0.35, 3.5, 32]}, "undoped_seebeck_coefficient_microvolt_per_K": {"900 K": -672}, "undoped_seebeck_coefficient_with_scattering_by_density_of_states_microvolt_per_K": {"900 K": -966}, "undoped_conductivity_over_relaxation_time_1e18_per_ohm_m_s": {"900 K": 9.5e-05}, "undoped_carriers_of_each_sign_per_cm3": {"900 K": 440000000000000.0}, "fermi_level_below_the_valence_band_top_eV": {"300 K": [-0.08, -0.02, 0.06, 0.27], "600 K": [-0.23, -0.11, 0.03, 0.26], "900 K": [-0.4, -0.22, -0.03, 0.24]}, "conductivity_mass_in_electron_masses": {"300 K": [0.68, 0.69, 0.72, 0.88], "600 K": [0.75, 0.75, 0.77, 0.88], "900 K": [0.8, 0.8, 0.81, 0.88]}, "seebeck_mass_in_electron_masses": {"300 K": [1.0, 1.0, 1.1, 1.6], "600 K": [1.2, 1.2, 1.2, 1.6], "900 K": [1.3, 1.3, 1.4, 1.7]}, "highest_power_factor_over_relaxation_time_1e10_W_per_m_K2_s": {"300 K": 6.9, "600 K": 27, "900 K": 56}, "doping_at_that_power_factor_per_cm3": {"300 K": 1e+21, "600 K": 1e+21, "900 K": 1e+21}, "seebeck_coefficient_at_that_power_factor_microvolt_per_K": {"300 K": 46, "600 K": 92, "900 K": 133}, "with_a_coefficient_of_at_least_100_microvolt_per_K": {"highest_power_factor_over_relaxation_time_1e10_W_per_m_K2_s": {"300 K": 6.8, "600 K": 26}, "doping_at_that_power_factor_per_cm3": {"300 K": 1e+20, "600 K": 8e+20}, "seebeck_coefficient_at_that_power_factor_microvolt_per_K": {"300 K": 119, "600 K": 100}}, "gap_of_these_bands_eV": 1.74}, "structure": {"cell": {"a": 5.666}, "sites": [["Zn", "4a", 0, 0, 0], ["Se", "4c", 0.25, 0.25, 0.25]], "relaxed_in": "r²SCAN", "starting_structure": "a measured one from the Crystallography Open Database"}, "ground_state": {"method": "r²SCAN", "program": "dft", "energy_above_hull_meV_per_atom": 0, "magnetic_order": "none"}, "notes_on_the_results": {"notes": ["The bands have a gap of 1.74 eV, against a gap of 1.86 eV without spin–orbit coupling.", "Within 0.3 eV of their top, the valence bands have maxima at Γ (one valley, shared by 2 bands).", "The undoped values hang on the gap, and the coefficient above all on the assumption that electrons and holes have the same relaxation time. At 900 K they hold only for a perfect crystal, since a real one's defects can outnumber so few carriers. At 900 K the coefficient can be tens of μV/K off, since the sums count no state over 18 kT from the Fermi level. At 300 and 600 K the gap is too wide for the sums to give them.", "The highest power factor is sought among the dopings of 10¹⁷ to 10²¹ per cm³ that give the coefficient the carriers' own sign, and leave the Fermi level within 0.5 eV of the gap. At 300, 600 and 900 K it is still rising at one of those limits. At 300 and 600 K its coefficient is under 100 μV/K in size, so the carriers' own conduction of heat would leave a poor thermoelectric."]}, "run_times": {"this_property": ["r²SCAN+SOC single point with band energies, 4 runs (2 atoms, 6×6×6 k-mesh): from 4 s (bands at 7 k-points) to 8 s (bands at 52 k-points) on 4 vCPUs, summing to 23 s.", "BoltzTraP2, band interpolation and Boltzmann transport (2 atoms, 8 bands, 92 irreducible k-points): 17 s on 4 vCPUs (AMD EPYC).", "BoltzTraP2, band interpolation and search for valleys (2 atoms, 8 bands, 92 irreducible k-points): 32 s on 4 vCPUs (AMD EPYC).", "Together these used 4.8 vCPU-minutes."]}}